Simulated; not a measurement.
{"formula": "Rb2Cd3Br8", "space_group": "C2/m", "property": "effective masses", "method": {"name": "r²SCAN+rVV10 without spin–orbit coupling or phonons, as the bare bands' conductivity masses, averaged over each edge's carriers at 300 K", "program": "The DFT code and BoltzTraP2 26.3.1", "known_error": "We have no test on bands as narrow as its holes', whose masses depend strongly on the functional, and whose real carriers often hop as small polarons, while in our tests the electrons' masses of 12 semiconductors were 8% off HSE06's."}, "notes": ["A carrier's mass is the harmonic mean over directions.", "The distance to the next band is the least at one k-point, among the states within 0.1 eV of the edge.", "Values are capped at 50 mₑ. A heavier mass is only rough, and the interpolation's noise can make it far too light.", "Coordinates of k are in the reciprocal axes of the conventional cell.", "The remaining notes are on the crystal's structure and ground state.", "The gap of a halide in r²SCAN+rVV10 is typically 25 to 35% too narrow, by our tests."], "caution": "Some of these results are doubtful; see the notes after them.", "values": {"electron_mass_mₑ": 0.39, "electron_masses_by_direction_mₑ": {"along b": 0.35, "along c": 0.4, "normal to the bc plane": 0.44}, "electron_density_of_states_mass_mₑ": 0.39, "effective_density_of_conduction_states_at_300_K_per_cm3": 6e+18, "conduction_bottom_at": "Γ", "distance_to_the_next_conduction_band_eV": 0.98, "hole_mass_mₑ": 6.7, "hole_masses_by_direction_mₑ": {"along b": 3.8, "along c": 5.7, "normal to the bc plane": "over 50"}, "hole_density_of_states_mass_mₑ": 11, "effective_density_of_valence_states_at_300_K_per_cm3": 9.8e+20, "valence_top_at": "near k = (0.17, 0.5, 0.2)", "distance_to_the_next_valence_band_eV": 0.07}, "structure": {"cell": {"a": 16.32, "b": 8.133, "c": 7.115, "beta": 107.29}, "sites": [["Rb", "4i", 0.2604, 0, 0.8304], ["Cd", "2a", 0, 0, 0], ["Cd", "4h", 0, 0.2592, 0.5], ["Br", "4i", 0.0997, 0, 0.4004], ["Br", "4i", 0.3903, 0, 0.5471], ["Br", "8j", 0.0963, 0.2378, 0.8916]], "relaxed_in": "r²SCAN+rVV10", "starting_structure": "a calculated one from the Alexandria database"}, "ground_state": {"method": "r²SCAN+rVV10", "program": "dft", "energy_above_hull_meV_per_atom": 44, "magnetic_order": "none"}, "notes_on_the_results": {"notes": ["Holes, whose edge lies at a point near k = (0.17, 0.5, 0.2): 3.76 mₑ along b, 5.67 along c and 430 normal to the bc plane, with a harmonic mean of 6.74. Their density-of-states mass, with all bands and valleys, is 11.5 mₑ. At the edge's own wavevector, the next band lies 0.18 eV lower. Among the states within 0.1 eV of the edge, that vertical distance falls to about 0.07 eV.", "HSE06 puts the valence top at zone-boundary point k = (0, 0, 0.5), so the holes' masses may differ from these.", "With spin–orbit coupling the valence top is at Γ, so the holes' masses may differ from these."]}, "run_times": {"this_property": ["r²SCAN+rVV10 single point with band energies, 6 runs (13 atoms, 24 k-points): from 8 s (bands at 241 k-points) to 61 s (bands at 320 k-points) on 16 vCPUs, summing to 2.0 min.", "r²SCAN+rVV10 single point with band energies (13 atoms, 24 k-points, bands at 1 k-point): 12 s on 4 vCPUs (Intel Xeon).", "BoltzTraP2, band interpolation and Boltzmann transport (13 atoms, 10 bands, 555 irreducible k-points): 19 s on 4 vCPUs (AMD EPYC).", "Together these used 34 vCPU-minutes."]}}